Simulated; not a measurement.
{"formula": "Lu2RuSnO7", "space_group": "Fd-3m", "property": "random alloy", "of": {"alloy": "Lu2(Ru1-xSnx)2O7", "x": 0.5}, "method": {"name": "r²SCAN on a special quasirandom cell of 88 atoms, at 0 K and without the entropy of mixing; the gap is HSE06's without spin–orbit coupling, from that cell's highest filled level to its lowest empty one", "program": "The DFT code, and icet 4.0 for the arrangement", "known_error": "In our one test on a magnet of a 4d or 5d metal HSE06's gap was about 2 eV wider than the measured one, and in 44 magnetic insulators of 3d metals it missed by 0.7 eV on average."}, "notes": ["The gap is that of one small arrangement, whose outermost levels may lie on a few atoms, so it can differ in a larger cell.", "Without a U, r²SCAN's gap in a compound with moments on an open d shell can be several times too narrow, or missing.", "HSE06 can hold up the moments of an open d shell, and open a false gap in a compound that is really a metal, or make a real gap far too wide.", "r²SCAN can choose the wrong magnetic order for an end member, or give one to a crystal that really has none.", "Spin–orbit coupling is left out, though it is strong on Ru, and can change or remove the moments, and with them the order and any gap.", "The distances are means over each shared site's 6 nearest atoms."], "structure": {"origin_choice": 2, "cell": {"a": 10.176}, "sites": [["Lu", "16c", 0, 0, 0], [{"Ru": 0.5, "Sn": 0.5}, "16d", 0.5, 0.5, 0.5], ["O", "8a", 0.125, 0.125, 0.125], ["O", "48f", 0.41, 0.125, 0.125]], "relaxed_in": "r²SCAN", "starting_structure": "one between the relaxed Lu2Ru2O7 and Lu2Sn2O7, both begun in the structure of Lu2Ru2O7, which is a calculated one from the Materials Project"}, "values": {"band_gap_eV": 2.19, "mixing_energy_meV_per_atom": 8.2, "interaction_parameter_eV_per_shared_site": 0.18, "formation_energy_eV_per_atom": -2.599, "net_spin_moment_μB_per_atom": 0.0, "mean_sizes_of_spin_moments_in_atomic_spheres_μB": {"Ru": 1.21}, "density_g_per_cm3": 8.6, "volume_Å3_per_atom": 11.97, "volume_above_vegards_law_percent": 0.0, "mean_nearest_neighbour_distances_Å": {"Ru–O": 2.0, "Sn–O": 2.04}}, "ground_state": {"method": "r²SCAN", "program": "dft", "energy_above_hull_meV_per_atom": 8}, "notes_on_the_results": {"notes": ["The cell's spins were started in the antiferromagnetic order that was found for Lu2Ru2O7. No other start was tried, so a lower state may exist, and a real alloy's spins may be disordered. The mixing energy is taken from each end member's own lowest state, which for Lu2Sn2O7 has no moments.", "The structure is the supercell's average, in Lu2Ru2O7's symmetry, and the atoms lie up to 0.07 Å from its sites. A learned potential took the relaxation's first steps, and DFT finished it.", "The formation energy is relative to hcp Lu (ferromagnetic in r²SCAN, unlike the real metal; the moments lower that metal by about 25 meV per Lu atom), hcp Ru, grey Sn and O₂ molecules."]}, "run_times": {"this_property": ["r²SCAN single point, 4 runs (22 atoms): from 10 s (5×5×5 k-mesh, light settings) to 20 s (128 k-points, spin-polarised, light settings) on 4 vCPUs (AMD EPYC), summing to 62 s.", "r²SCAN single point, 10 runs (spin-polarised): from 8 s (22 atoms, 5×5×5 k-mesh, light settings) to 67 s (44 atoms, 245 k-points) on 16 vCPUs (AMD EPYC), summing to 4.5 min.", "r²SCAN relaxation, 3 runs (spin-polarised): from 13 s (22 atoms, 6×6×6 k-mesh, 5 steps) to 1.7 min (44 atoms, 72 k-points, 6 steps) on 16 vCPUs (AMD EPYC), summing to 3.1 min.", "r²SCAN single point with band energies, 2 runs (44 atoms, 72 k-points, spin-polarised): 51 s (bands at 8 k-points) and 97 s (bands at 48 k-points) on 16 vCPUs (AMD EPYC).", "The learned potential PET-MAD, first guess at the structure, which DFT may not use (22 atoms): 9 s on 4 vCPUs (AMD EPYC).", "r²SCAN single point, 2 runs (22 atoms): 19 s (5×5×5 k-mesh) and 34 s (4×4×4 k-mesh, spin-polarised) on 4 vCPUs (Intel Xeon).", "r²SCAN single point (88 atoms, 45 k-points, spin-polarised): 13 min on 16 vCPUs (Intel Xeon).", "r²SCAN relaxation (22 atoms, 4×4×4 k-mesh, 4 steps): 36 s on 4 vCPUs (Intel Xeon).", "r²SCAN relaxation (88 atoms, 3×3×3 k-mesh, spin-polarised, 5 steps): 7.0 min on 16 vCPUs (Intel Xeon).", "r²SCAN single point with band energies, 2 runs (22 atoms, 4×4×4 k-mesh): 17 s (bands at 2 k-points) and 22 s (bands at 20 k-points) on 4 vCPUs (Intel Xeon).", "r²SCAN single point with band energies, 3 runs (88 atoms, 45 k-points, spin-polarised): from 6.5 min to 24 min (both of those: bands at 64 k-points) on 16 vCPUs, summing to 46 min.", "The learned potential PET-OMat, relaxations of the shaken end members, with the choice of their supercell (88 atoms): 24 s on 4 vCPUs (Intel Xeon).", "icet and the learned potential PET-OMat, search for a special quasirandom structure, and its relaxation to start DFT from (88 atoms): 31 s on 4 vCPUs (Intel Xeon).", "HSE06 single point with band energies (88 atoms, 8 k-points, bands at 2 k-points, spin-polarised): 11 min on 32 vCPUs (Intel Xeon).", "Together these used 27 vCPU-hours.", "Its runs, timed or not, include those on its pure end members."]}}